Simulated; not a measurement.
{"property": "capture of carriers at a defect's level", "host": "wurtzite GaN", "formula": "GaN", "space_group": "P6_3mc", "defect": "As on a site of N next to Cd on a site of Ga", "symbol": "As_N–Cd_Ga", "level": "(+3/+2)", "method": "Every value is calculated by DFT, and not measured, in our plane-wave PAW DFT code. Each is under its method's name: the screened hybrid HSE06; DD-r²SCAN, which is r²SCAN with a share of 1/ε∞ = 0.184 of unscreened exact exchange; the middle-range hybrid HISS; or plain r²SCAN, whose gap is too narrow. The cell has 156 sites, on r²SCAN's lattice, with one mean-value k-point and smooth cutoffs centred on 480 eV (HSE06 and HISS) and 510 eV (DD-r²SCAN and r²SCAN). Each charge's start came from a search of many sites, shapes and spins in r²SCAN and HSE06, on an earlier build. HSE06 relaxed those starts. To find two states that a downhill path joins, one charge's structure is then given the other charge and relaxed. Each method relaxed both states at those spins, and followed each along the line through the minima, with closed shells kept unpolarised. Lower electronic states were searched for at both minima's structures, and not at the other points. The points take a looser SCF tolerance than the default, which moved a test's energy by under 0.2 meV. Where the carrier leaves its orbital on the defect, the difference of the two curves is extended as a straight line. Levels have Kumagai and Oba's correction (Phys. Rev. B 89, 195205), and count from that method's own band edges. The ions beyond the cell are added, as a second vibration that a point charge displaces, to the relaxation energies, Huang–Rhys factors, light, barriers and cross-sections. Cross-sections follow Alkauskas, Yan and Van de Walle (Phys. Rev. B 90, 075202), on each method's anharmonic curves. All take HSE06's electron–phonon coupling with the bands within 26 meV of the edge, uncorrected for the cell's charge, and a point charge's Sommerfeld factor at HSE06's harmonic mean mass. That analysis is by our own code. There is no spin–orbit coupling, dispersion term, vibrational entropy or narrowing of the gap by vibrations.", "lab_check": {"result": "This kind missed most of the marks that were set before it was compared with measurements. Only its levels passed. The figures are HSE06's, mostly for Si, Ge and GaN, and no gate oxide or silicon nitride was checked.", "levels": "Passed in HSE06 and DD-r²SCAN, and missed in the other two. 55 of 57 were found, and missed by 0.13 eV on average (10% of the gap), and by up to 0.67. DD-r²SCAN's missed by 0.13, HISS's by 0.18 and r²SCAN's by 0.28. Differences within a host missed by 0.14 eV, which is 90% of their mean size, though those over 0.2 eV had the right sign in 93% of pairs. The only three in oxides (Ga₂O₃ and ZnO) were all about 0.4 eV too shallow (34 to 71% of their depth). HSE06's gaps of GaN and AlN are 8% too narrow, and the other hybrids' 5 to 16% too wide. Oxides' gaps may be further off.", "relaxation_energies": "Missed. 20 were too large by 0.17 eV on average (53% of the measured mean), as an offset and not a factor, and the other hybrids' were larger still. In GaN about 0.07 eV of that comes from how the measured ones are defined. Changes within a host were good to 28%, and those over 0.1 eV had the right sign in 96% of pairs. Ten phonon energies were 37% too low, largely as they leave out the ions beyond the cell.", "light": "Missed. All 16 energies were too low, by 0.45 eV on average (17%; DD-r²SCAN's missed by 12% and HISS's by 11%) and by up to 1.3 in ZnO, though changes over 0.2 eV within a host all had the right sign. Ten widths in GaN were within 11% on average, but their order was unreliable.", "cross_sections": "Missed badly. 30 of 44 got a value. The 16 that release under three times their relaxation energy were off by a median factor of 10, and by up to 10⁵. The other 14 were off by a median factor of about 6,000, and by up to 10¹⁰ or more, nearly all too low, as were all 7 at attractive centres.", "barriers": "Missed. The cross-sections' own had a value for only 11, which missed by 0.02 eV on average, or as much as their size. Of the 16 classical barriers on the curves, 8 were under 0.1 eV, and the rest were 0.12 to 2.3 eV. So a high barrier or a small cross-section here doesn't show that the real capture is slow."}, "known_error": "A random sample, of 69 levels of 25 defects, was repeated in HSE06 in a cell about twice as large, at one k-point. In gaps over 2 eV the levels moved by 0.3% of the gap on average, the relaxation energies by 1.5% of their mean and the barriers by 5% of theirs. In narrower gaps those were 1.3%, 7% and 27%, the last mostly in a few cases. Cross-sections typically moved under twofold, but at worst by over 10⁵ (in Ge). By the later, fuller set of those repeats, about one in nine distances between the minima, and one in seven Huang–Rhys factors, moved by 10% or more. Searching 26 crossings in all coordinates changed their barriers by about 20% of their mean, and lowered 5 by over 0.1 eV. In a small cell, VASP's HSE06 repeated 172 sums of the two relaxation energies to 0.3% of their mean in the wider gaps, and to 0.5% in the narrower. In one more it ended in another electronic state, and was 55% higher. A barrier that rests on an extended curve is rough. Searching 61 defects again, with three times the random moves, found a lower state at 7 of their 183 stable charges (4%).", "definitions": "Q is the mass-weighted distance along the straight line from the higher charge's minimum (x = 0) to the lower's (x = 1). A charge's relaxation energy is its energy at the other's structure above its own minimum. Its phonon energy is from the cell's curvature along Q about that minimum, and its Huang–Rhys factor counts the phonons in its relaxation. A barrier on the curves is the least classical energy at which the two states meet, with the carrier at its band's edge. Tunnelling or a crossing off the line can make a real activation energy far lower, and a repulsive centre's field adds to it. Marcus's is (released − λ)²/4λ, for the mean relaxation energy λ, where the two are within twofold. A capture is inverted if it releases more than the final charge's relaxation energy. Light's energies are vertical ones, between the level and that band's edge. They're given where they lie in the gap and both charges keep the carrier on the defect, and don't show that it glows. A width is at half height, for a Gaussian. It takes one vibration along the line for all those in the cell, and so is narrower than they would give wherever soft and stiff ones both take part. A cross-section is for direct capture by many phonons alone, into one final structure, and is the coefficient over √(3kT/m), with the density-of-states mass. It leaves out capture through excited or hydrogen-like states, other vibrations, Auger capture and light, so a real one can be far larger. The carrier is taken to be in its band, though many oxides trap holes by themselves. A host's atom between the sites, with an empty site beside it, has sometimes just swung aside by about 1 Å, with its bonds whole. A small v is a vacancy.", "notes_with_values_in_HSE06_unless_they_name_another_method": ["Some of these results are doubtful; see the notes after them."], "band_gap_eV": {"HSE06": 3.21, "DD-r²SCAN": 3.69, "HISS": 4.06, "r²SCAN": 2.36}, "level_above_valence_band_eV": {"HSE06": 1.54, "DD-r²SCAN": 1.73, "HISS": 1.94, "r²SCAN": 0.96}, "distance_between_the_minima_u½Å": {"HSE06": 3.39, "DD-r²SCAN": 3.49, "HISS": 3.63, "r²SCAN": 2.74}, "longest_move_of_an_atom_Å": {"HSE06": 0.23, "DD-r²SCAN": 0.24, "HISS": 0.25, "r²SCAN": 0.16}, "part_of_each_relaxation_energy_from_ions_beyond_the_cell_eV": 0.14, "states": [{"charge": 3, "net_spin_μB": 0, "structure_in_HSE06": "One As lies between the sites, with 2 N at 1.85 to 1.86 Å, 1 Cd at 2.40 Å and 2 Ga at 2.57 to 2.62 Å. One Cd lies between the sites, with 3 N at 2.15 to 2.56 Å, 1 As at 2.40 Å and 4 Ga at 2.56 to 2.73 Å. A 4-fold site of N is empty, 1.86 Å from the As and 1.47 Å from the Cd. A 4-fold site of Ga is empty, 1.01 Å from the As and 1.78 Å from the Cd. The two empty sites are 1.95 Å apart. Those two atoms are 2.40 Å apart.", "relaxation_energy_eV": {"HSE06": 0.59, "DD-r²SCAN": 0.61, "HISS": 0.68, "r²SCAN": 0.52}, "phonon_energy_meV": {"HSE06": 19, "DD-r²SCAN": 18, "HISS": 19, "r²SCAN": 21}, "Huang_Rhys_factor": {"HSE06": 26.0, "DD-r²SCAN": 27.0, "HISS": 30.0, "r²SCAN": 20.0}}, {"charge": 2, "net_spin_μB": 1, "structure_in_HSE06": "One As lies 0.98 Å from a 4-fold site of Ga, with 2 N at 1.86 to 1.88 Å, 1 Cd at 2.37 Å and 2 Ga at 2.62 Å. One Cd lies between the sites, with 3 N at 2.14 to 2.55 Å, 1 As at 2.37 Å and 4 Ga at 2.48 to 2.74 Å. A 4-fold site of N is empty, 1.99 Å from the As and 1.44 Å from the Cd. Those two atoms are 2.37 Å apart.", "relaxation_energy_eV": {"HSE06": 0.64, "DD-r²SCAN": 0.67, "HISS": 0.73, "r²SCAN": 0.56}, "phonon_energy_meV": {"HSE06": 19, "DD-r²SCAN": 19, "HISS": 19, "r²SCAN": 22}, "Huang_Rhys_factor": {"HSE06": 28.0, "DD-r²SCAN": 29.0, "HISS": 32.0, "r²SCAN": 21.0}}], "electron_capture": {"reaction": "As_N–Cd_Ga(+3) + e⁻ → As_N–Cd_Ga(+2)", "centre": "attractive", "energy_released_eV": {"HSE06": 1.67, "DD-r²SCAN": 1.96, "HISS": 2.12, "r²SCAN": 1.41}, "barrier_rests_on_an_extended_curve_in": "HSE06, DD-r²SCAN and r²SCAN", "Marcus's_barrier_eV": {"HSE06": 0.45, "DD-r²SCAN": 0.69, "HISS": 0.7, "r²SCAN": 0.35}, "emitted_light_eV": {"HSE06": 1.03, "DD-r²SCAN": 1.3, "HISS": 1.38, "r²SCAN": 0.85}, "its_width_at_0_K_eV": {"HSE06": 0.35, "DD-r²SCAN": 0.36, "HISS": 0.37, "r²SCAN": 0.35}, "absorbed_light_that_frees_the_carrier_eV": {"HSE06": 2.27, "DD-r²SCAN": 2.58, "HISS": 2.8, "r²SCAN": 1.93}, "doubts_on_the_cross_section": "An attractive centre often captures much faster through its hydrogen-like states.", "direct_multiphonon_cross_section_at_300_K_cm²": {"HSE06": 4.2e-17, "DD-r²SCAN": 4.1e-19, "HISS": 1.7e-19, "r²SCAN": 3e-16}, "its_range_among_the_hybrids_in_decades": 2.4, "in_HSE06": {"coupling_eV_per_u½Å": 0.043, "coupling_taken_at": "As_N–Cd_Ga(+2)", "Sommerfeld_factor_at_300_K": 22.0, "coefficient_at_300_K_cm³_per_s": 1.1e-09, "cross_section_cm²": {"150 K": 8.9e-18, "450 K": 1.8e-16}, "its_activation_energy_near_300_K_eV": 0.08}}, "hole_capture": {"reaction": "As_N–Cd_Ga(+2) + h⁺ → As_N–Cd_Ga(+3)", "centre": "repulsive", "energy_released_eV": {"HSE06": 1.54, "DD-r²SCAN": 1.73, "HISS": 1.94, "r²SCAN": 0.96}, "Marcus's_barrier_eV": {"HSE06": 0.34, "DD-r²SCAN": 0.46, "HISS": 0.54, "r²SCAN": 0.08}, "emitted_light_eV": {"HSE06": 0.95, "DD-r²SCAN": 1.12, "HISS": 1.26, "r²SCAN": 0.43}, "its_width_at_0_K_eV": {"HSE06": 0.34, "DD-r²SCAN": 0.34, "HISS": 0.35, "r²SCAN": 0.34}, "absorbed_light_that_frees_the_carrier_eV": {"HSE06": 2.18, "DD-r²SCAN": 2.39, "HISS": 2.68, "r²SCAN": 1.51}, "doubts_on_the_cross_section": "A point charge overstates the repulsion of so heavy or weakly screened a carrier.", "direct_multiphonon_cross_section_at_300_K_cm²": {"HSE06": 2e-23, "DD-r²SCAN": "under 1e-24", "HISS": "under 1e-24", "r²SCAN": 1.9e-20}, "in_HSE06": {"coupling_eV_per_u½Å": 0.0095, "coupling_taken_at": "As_N–Cd_Ga(+3)", "Sommerfeld_factor_at_300_K": 7.2e-05, "coefficient_at_300_K_cm³_per_s": 2e-16, "cross_section_cm²": {"150 K": "under 1e-24", "450 K": 3.4e-22}, "its_activation_energy_near_300_K_eV": 0.18}}, "agreement_between_methods": {"the_level_lies": {"in the gap's lower half": "HSE06, DD-r²SCAN, HISS and r²SCAN"}, "the_lower_barrier_on_the_curves_is": {"the electron's": "HSE06 and HISS", "neither, within 0.05 eV or both too high": "DD-r²SCAN", "the hole's": "r²SCAN"}, "the_electron's_capture_is": {"inverted": "HSE06, DD-r²SCAN, HISS and r²SCAN"}, "the_hole's_capture_is": {"inverted": "HSE06, DD-r²SCAN, HISS and r²SCAN"}, "range_of_λ_among_the_hybrids_as_percent_of_its_mean": 14}, "atoms_in_HSE06": {"orbital_that_takes_the_carrier": "By Löwdin's projections at x = 0.5 and one k-point, which can make like atoms differ, it has 26% on As1 (mostly p), 10% on Ga2 (mostly p), 7% on Ga3 (mostly p), 6% on Ga1 (mostly p) and 6% on Cd1 (mostly p), and 5% on the half of the atoms that is furthest from the defect.", "bonds_and_near_distances_that_change_most_Å_from_+3_to_+2": ["Ga3–Cd1 2.614 → 2.482", "N4–Cd1 2.371 → 2.487", "Ga2–Cd1 2.563 → 2.483", "Ga5–N5 2.014 → 1.961", "N4–Ga4 2.012 → 1.960", "Ga1–As1 2.572 → 2.624"], "columns": "atom | place at x = 0, in Å from the defect's middle | move to x = 1, in Å | moments at x = 0 and 1, in μB | Bader charges likewise", "nearest_atoms": ["As1 | 0.71 -0.60 0.69 | 0.11 0.07 0.07 | 0.00 0.25 | 0.87 0.78", "Cd1 | -0.59 0.81 -0.74 | 0.07 -0.04 0.05 | 0.00 0.13 | 0.54 0.35", "N1 | 0.75 0.27 2.33 | 0.05 0.00 0.11 | 0.00 0.05 | -1.58 -1.59", "N2 | 2.33 -0.64 -0.24 | 0.09 -0.03 0.01 | 0.00 0.05 | -1.58 -1.58", "N3 | 0.70 2.50 -0.44 | -0.01 0.03 -0.01 | 0.00 0.05 | -1.64 -1.63", "Ga1 | -0.77 -2.69 0.49 | -0.02 0.11 -0.05 | 0.00 0.06 | 1.59 1.55", "Ga2 | -2.80 0.51 0.52 | 0.10 -0.09 -0.09 | 0.00 0.05 | 1.52 1.42", "N4 | -2.45 2.23 -0.32 | -0.04 0.03 0.01 | 0.00 0.03 | -1.64 -1.65", "Ga3 | -0.86 -0.62 -2.92 | -0.07 0.00 0.21 | 0.00 0.05 | 1.58 1.49", "N5 | -2.47 0.39 -2.92 | -0.05 0.00 -0.07 | 0.00 0.04 | -1.66 -1.66", "Ga4 | -4.09 3.17 0.35 | 0.00 -0.01 0.00 | 0.00 0.01 | 1.69 1.69", "Ga5 | -2.51 0.40 -4.93 | 0.01 -0.01 -0.01 | 0.00 0.01 | 1.68 1.69"]}, "curves_in_HSE06": {"columns": "x | Q in u½Å | the cell's energy in eV above its own minimum, of As_N–Cd_Ga(+3) | of As_N–Cd_Ga(+2). Brackets mark a point that the curve leaves out, as one charge's electrons are changing their state there or before it, and a dash one that wasn't obtained.", "points": ["-2.16 | -7.30 | 2.647 | –", "-1.64 | -5.55 | 1.428 | –", "-1.10 | -3.74 | 0.616 | (2.043)", "-0.55 | -1.86 | 0.147 | 1.182", "0.00 | 0.00 | 0.000 | 0.500", "0.25 | 0.85 | 0.029 | 0.282", "0.50 | 1.69 | 0.115 | 0.126", "0.75 | 2.54 | 0.255 | 0.032", "1.00 | 3.39 | 0.450 | 0.000", "1.53 | 5.18 | 1.033 | 0.143", "2.07 | 7.03 | 1.890 | 0.618", "2.59 | 8.77 | 2.964 | 1.425", "3.10 | 10.50 | (4.338) | 2.617"]}, "host_crystal": {"primitive_cell_Å": ["3.1839 0.0000 0.0000", "-1.5920 2.7574 0.0000", "0.0000 0.0000 5.1846"], "supercell_matrix": [[3, -1, 1], [-2, -3, 2], [1, -2, -2]], "nearest_image_Å": 12.6, "means_over_directions_in_r²SCAN": {"optical_permittivity": 5.43, "static_permittivity": 9.95, "mean_longitudinal_optical_phonon_meV": 91}, "masses_of_one_band_and_valley_in_HSE06": {"electron": {"density_of_states": 0.2, "harmonic_mean": 0.2}, "hole": {"density_of_states": 1.4, "harmonic_mean": 0.51}}}, "notes_on_the_results": {"notes_with_values_in_HSE06_unless_they_name_another_method": ["In As_N–Cd_Ga(+3), As has left its site.", "In As_N–Cd_Ga(+3), Cd has left its site.", "The search for starts, in HSE06 or r²SCAN, met a state well under its own lowest As_N–Cd_Ga(+3), at this charge or another, in which the host had rearranged further or another defect had formed. That state wasn't taken as a start.", "This As_N–Cd_Ga(+2) lies 0.62 eV above the lowest that was found at that charge, and so is metastable. The level between the two charges' lowest states is at 0.92 eV from the valence band's edge.", "In As_N–Cd_Ga(+2), Cd has left its site.", "In As_N–Cd_Ga(+2) an atom has taken another's site."]}, "run_times": ["HSE06 relaxation and search for lower electronic states in our DFT code, 4 runs (156 atoms): 27 to 32 s each on one H100.", "HSE06 in our DFT code: both charges' relaxations, the points of both curves, and the searches for lower electronic states (156 atoms): 169 s on one H100.", "HSE06 relaxation of the perfect supercell, and band edges in the primitive cell, in our DFT code (156 atoms): 19 s on one H200.", "HSE06 electron–phonon couplings with the band edges in our DFT code (156 atoms): 137 s on one H100.", "DD-r²SCAN in our DFT code: both charges' relaxations, the points of both curves, and the searches for lower electronic states (156 atoms): 214 s on one H100.", "DD-r²SCAN relaxation of the perfect supercell, and band edges in the primitive cell, in our DFT code (156 atoms): 17 s on one H200.", "HISS in our DFT code: both charges' relaxations, the points of both curves, and the searches for lower electronic states (156 atoms): 324 s on one H100.", "HISS relaxation of the perfect supercell, and band edges in the primitive cell, in our DFT code (156 atoms): 28 s on one H200.", "r²SCAN in our DFT code: both charges' relaxations, the points of both curves, and the searches for lower electronic states (156 atoms): 954 s on 32 vCPUs (AMD EPYC 9755).", "r²SCAN relaxation of the perfect supercell, and band edges in the primitive cell, in our DFT code (156 atoms): 12 s on one H200."]}